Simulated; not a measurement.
{"what": "the Si 2p, Ti 2p and O 1s XPS lines at a defect", "defect": "interstitial H", "place": "2.0 Å from the electrode's outer plane at interface 1", "stack": "amorphous SiO₂ between TiN(001) electrodes with 1.7 more O per nm²", "series": ["XPS lines: Interstitial H, in a stack of amorphous SiO₂ between TiN(001) electrodes with 1.7 more O per nm², by its depth", "XPS lines: Interstitials at interface 1, in a stack of amorphous SiO₂ between TiN(001) electrodes with 1.7 more O per nm², by the element"], "model": "The clean cell has 266 atoms and an area of 116 Å², with sides of 10.8 and 10.8 Å. It repeats the electrode and the oxide with no vacuum, so it's a shorted capacitor with two interfaces, whose outer planes of metal are 20.8 Å apart. The electrode is 5 atomic planes of rock-salt TiN(001). It has r²SCAN's lattice. The oxide has 2 O atoms beyond its formula for each interface. The learned potential PET-MAD melted the oxide and cooled it over 19 ps to its bulk's density, with springs that kept the electrode whole, the silica fully bonded and the layers from mixing. r²SCAN took the lowest of 2 such stacks, tried 14 local disturbances on it (none of the last round lowered it by over 0.06 eV), and relaxed its atoms and period. It is one model, and a real interface has many structures. A barrier comes from a straight line through the oxide's inner potentials, extended towards the metal, though in a glass they can bend. ", "method": "XPS binding energies by ΔSCF in VASP 6.6.1, with plane waves to 420 eV and PAW potentials, in the meta-GGA r²SCAN, the meta-GGA LAK and the GGA PBEsol, each self-consistent. A binding energy is the total energy with one core electron taken from one atom, less the ground state's, with the atoms held. The valence electrons relax about the hole. The hole is spherical and has no spin, and the other core electrons are frozen, so there are no multiplets, spin–orbit splittings, satellites or widths. The structures were relaxed beforehand in our DFT code's r²SCAN. The runs have the one k-point (¼, ¼, 0), 0.2 eV of Gaussian smearing and no spin. The electron goes to the Fermi level, so the cell stays neutral. The hole's periodic images are removed by this study's own model of a Gaussian charge between grounded plates, with the oxide's calculated optical permittivity. The metal's electrons screen the hole, partly on its own atom, whose gain is counted in the bands within about 1 eV of the Fermi level. Holes are made only in the metal and within about 5.5 Å of it, since in so small a cell a further one and its images can pull the oxide's conduction band down to the Fermi level. The defect has the lowest form that a search found near its site, from starts that were built by rule or proposed by learned potentials. It's named as it was built, and its bonds show what it became. Only a few of the added and near atoms have a hole. Most near ones were picked for a bond to an added atom or for the largest change of their potential in our DFT code, so they aren't typical. The Fermi level sets its charge. Its own images are removed by that model too, with the static permittivity and a charge that is fitted to the far atoms' levels. The PAW files are H, N, O, Si_GW and Ti_sv. Where mixing didn't settle, a run went on by direct minimisation, and any error from FEXCP is that first try's.", "known_errors": "Against measurements, this study's HSE06 values (r²SCAN's at metals) were off on average by 0.32 eV (28.4%) in 55 shifts of atoms at interfaces or defects (with the right sign in 50 of the 51 of 0.3 eV or more), 0.33 eV (12.1%) in 16 shifts between layers (with the right sign in 16 of the 16 of 0.3 eV or more) and 0.42 eV (42% of a typical shift of 1 eV) in 38 lines counted from another element's or from a metal's Fermi level. Our marks are 25% with nine right signs in ten for each of the first two groups, and 0.5 eV for the third. By those, the first misses. Without GeO₂'s values, whose miss led us to change Ge's PAW file, the first group was 0.29 eV (26.6%) off, and the first misses. 49 more measured values have no calculated one. A measured peak's assignment to a bonding is itself often inferred, and some were measured on another shell, as Ga's and Ge's 3d. Of the shifts in the first two groups, Si's 36 were 0.20 eV (10.8%) off; O's 12 were 0.50 eV (32.1%) off. As a test of the frozen core, HSE06's shifts between gas molecules were set against all-electron ΔSCF in PySCF: Si 2p was, on average over 5 shifts, 0.26 eV (12%) too large; Ti 2p was, in one shift, 0.29 eV (7%) too large; O 1s was, on average over 15 shifts, 0.02 eV (1%) off. The oxide's binding energies include this model's interface dipole, and are probably too high: against 18 measurements, such stacks' barriers for electrons in our DFT code's HSE06 were 0.8 eV off on average (25%) with oxidised interfaces and 1.3 eV (42%) with stoichiometric ones, mostly too low. In r²SCAN, in two stacks on Ru, a 4 × 4 mesh of k-points lowered the metal's line by 0.12 to 0.13 eV, which can be most of a metal atom's shift, and six of the oxide's by up to 0.06 eV (6% of a shift of 1 eV). In four stacks, twice the area moved eight of the oxide's lines by −0.07 to +0.12 eV. It raised most those whose hole draws part of an electron into the oxide, as happens where the barrier is low. ", "conventions": "A shift is positive where the binding energy is higher, and counts from a layer's mean line in the clean stack: Si 2p and O 1s from that of the amorphous SiO₂ and Ti 2p from that of the electrode. A mean line is that of the layer's regular inner atoms, with their mean initial state and the mean screening of up to three of them. In the oxide they are those 3 to 5.5 Å from the metal, which screens them more than it would a thick film, and so unevenly that this zero is uncertain by a few tenths of an eV. A shift's initial-state part is that of the core's Kohn–Sham level in the ground state, and its final-state part is the rest, which comes from how the hole is screened. Each binding energy is calculated as a difference from the same line in a gas, and put on an absolute scale by the measured Si 2p at 107.3 eV in SiH₄ (as given in Ozaki, arXiv:1607.05544, 2016), Ti 2p₃/₂ at 465.4 eV in TiCl₄ (as given in Kahk, Faraday Discuss., 236, 364, 2022) and O 1s at 539.9 eV in H₂O (as given in Huang, J. Chem. Theory Comput., 20, 7990, 2024). A shift uses no measured value. Bader charges are our DFT code's, in r²SCAN, without the hole. Atoms keep their numbers in the clean stack. A depth counts from the plane that divides two layers, which an interface's own atoms can lie on either side of. Added atoms follow the last. A change is an atom's binding energy with the defect, less its own in the clean stack. Places in Å count from the defect's centre, with z across the layers.", "mean_lines_of_the_clean_stack": [{"line": "Ti 2p", "layer": "electrode", "inner_atoms": 13, "of_which_a_hole_counts_in_the_mean": 1, "shift_eV": "the zero", "Ti 2p₃/₂ binding energy from the Fermi level, eV": {"r²SCAN": 455.09, "LAK": 454.97, "PBEsol": 455.55}, "standard_deviation_of_their_initial_state_shifts_in_PBEsol_eV": 0.05}, {"line": "Si 2p", "layer": "amorphous SiO₂", "inner_atoms": 13, "of_which_a_hole_counts_in_the_mean": 3, "shift_eV": "the zero", "Si 2p binding energy from the Fermi level, eV": {"r²SCAN": 103.73, "LAK": 103.95, "PBEsol": 103.39}, "standard_deviation_of_their_initial_state_shifts_in_PBEsol_eV": 0.28, "part of the line that is screening by the other layers, in the continuum model, eV": -0.71}, {"line": "O 1s", "layer": "amorphous SiO₂", "inner_atoms": 26, "of_which_a_hole_counts_in_the_mean": 3, "shift_eV": "the zero", "O 1s binding energy from the Fermi level, eV": {"r²SCAN": 532.74, "LAK": 532.86, "PBEsol": 532.63}, "standard_deviation_of_their_initial_state_shifts_in_PBEsol_eV": 0.2, "part of the line that is screening by the other layers, in the continuum model, eV": -0.71}], "the_same_atoms_in_the_clean_stack": [{"atom": "Si259", "place": "2.1 Å into the amorphous SiO₂ from the electrode's outer plane at interface 1", "bonds_angstrom": {"O142": 1.614, "O241": 1.643, "O236": 1.677, "N112": 1.713}, "bader_charge": 3.28, "Si 2p shift, eV": {"r²SCAN": -0.54, "LAK": -0.55, "PBEsol": -0.49}, "parts_of_PBEsol's_shift_eV": {"initial_state": 0.24, "final_state": -0.73}, "Si 2p binding energy from the Fermi level, eV": {"r²SCAN": 103.19, "LAK": 103.39, "PBEsol": 102.9}, "its_gain_of_electrons_with_the_hole_in_r²SCAN": 0.06}, {"atom": "Ti124", "place": "in the electrode's outer plane at interface 1", "bonds_angstrom": {"N90": 1.993, "N121": 2.028, "N120": 2.123, "N113": 2.141, "N112": 2.195}, "bader_charge": 1.87, "Ti 2p shift, eV": {"r²SCAN": 0.16, "LAK": 0.18, "PBEsol": 0.1}, "parts_of_PBEsol's_shift_eV": {"initial_state": 0.2, "final_state": -0.1}, "Ti 2p₃/₂ binding energy from the Fermi level, eV": {"r²SCAN": 455.26, "LAK": 455.15, "PBEsol": 455.65}}, {"atom": "O142", "place": "3.5 Å into the amorphous SiO₂ from the electrode's outer plane at interface 1", "bonds_angstrom": {"Si259": 1.614, "Si239": 1.654}, "bond_angles_degrees": [115], "bader_charge": -1.67, "O 1s shift, eV": {"r²SCAN": -0.07, "LAK": -0.08, "PBEsol": -0.08}, "parts_of_PBEsol's_shift_eV": {"initial_state": 0.24, "final_state": -0.32}, "O 1s binding energy from the Fermi level, eV": {"r²SCAN": 532.67, "LAK": 532.78, "PBEsol": 532.55}, "its_gain_of_electrons_with_the_hole_in_r²SCAN": 0.0}], "with_the_defect": [{"place": "2.0 Å into the amorphous SiO₂ from the electrode's outer plane at interface 1", "new_bonds_angstrom": {"Ti124–H267": 2.09, "O208–Si259": 1.89, "Si259–H267": 1.58}, "atoms_with_a_hole": [{"atom": "Si259", "which": "bonded to the added H", "place": "2.1 Å into the amorphous SiO₂ from the electrode's outer plane at interface 1", "bonds_angstrom": {"H267": 1.578, "O142": 1.712, "O241": 1.815, "O236": 1.839, "O208": 1.886, "N112": 1.936}, "bader_charge": 3.23, "Si 2p shift, eV": {"r²SCAN": -0.79, "LAK": -0.8, "PBEsol": -0.76}, "parts_of_PBEsol's_shift_eV": {"initial_state": 0.19, "final_state": -0.95}, "Si 2p binding energy from the Fermi level, eV": {"r²SCAN": 102.94, "LAK": 103.15, "PBEsol": 102.63}, "its_gain_of_electrons_with_the_hole_in_r²SCAN": 0.08, "change_eV": {"r²SCAN": -0.25, "LAK": -0.25, "PBEsol": -0.27}, "parts_of_PBEsol's_change_eV": {"initial_state": -0.05, "final_state": -0.22}}, {"atom": "Ti124", "which": "bonded to the added H", "place": "in the electrode's outer plane at interface 1", "bonds_angstrom": {"N90": 2.065, "H267": 2.088, "N120": 2.096, "N121": 2.111, "N112": 2.149, "N113": 2.166}, "bader_charge": 1.9, "Ti 2p shift, eV": {"r²SCAN": 0.35, "LAK": 0.38, "PBEsol": 0.26}, "parts_of_PBEsol's_shift_eV": {"initial_state": 0.39, "final_state": -0.13}, "Ti 2p₃/₂ binding energy from the Fermi level, eV": {"r²SCAN": 455.44, "LAK": 455.35, "PBEsol": 455.81}, "change_eV": {"r²SCAN": 0.18, "LAK": 0.2, "PBEsol": 0.16}, "parts_of_PBEsol's_change_eV": {"initial_state": 0.18, "final_state": -0.02}}, {"atom": "O142", "which": "2.5 Å from the defect's centre", "place": "3.8 Å into the amorphous SiO₂ from the electrode's outer plane at interface 1", "bonds_angstrom": {"Si239": 1.623, "Si259": 1.712}, "bond_angles_degrees": [96], "bader_charge": -1.65, "O 1s shift, eV": {"r²SCAN": -1.27, "LAK": -1.27, "PBEsol": -1.19}, "parts_of_PBEsol's_shift_eV": {"initial_state": -0.9, "final_state": -0.29}, "O 1s binding energy from the Fermi level, eV": {"r²SCAN": 531.47, "LAK": 531.59, "PBEsol": 531.43}, "its_gain_of_electrons_with_the_hole_in_r²SCAN": 0.0, "change_eV": {"r²SCAN": -1.21, "LAK": -1.19, "PBEsol": -1.12}, "parts_of_PBEsol's_change_eV": {"initial_state": -1.13, "final_state": 0.01}}], "near_atoms_angstrom": {"H267": [0.0, 0.0, 0.0], "Si259": [1.53, 0.36, 0.09], "Ti124": [-0.64, 0.06, -1.99], "N112": [1.47, 0.46, -1.84], "O236": [1.96, -1.43, 0.07], "O208": [1.11, 2.19, 0.18], "O142": [1.61, 0.55, 1.79], "N120": [-0.21, -1.99, -2.02], "N113": [-1.07, 2.18, -1.97], "Si239": [1.54, 2.17, 1.8], "Ti123": [1.84, -1.68, -2.03], "O207": [-2.14, -2.55, -0.05], "N121": [-2.72, -0.3, -1.96], "O241": [3.3, 0.77, -0.05], "Ti117": [0.99, 2.66, -1.9], "Ti128": [-2.31, -2.36, -1.9], "Si164": [2.89, -2.3, 1.09]}, "PBEsol's initial-state changes of the near atoms' lines, with no hole, eV": {"Si259 2p": -0.05, "Ti124 2p": 0.18, "N112 1s": -0.03, "O236 1s": -0.79, "O208 1s": 0.39, "O142 1s": -1.13, "N120 1s": 0.0, "N113 1s": -0.01, "Si239 2p": -0.13, "Ti123 2p": 0.11, "O207 1s": -0.01, "N121 1s": -0.05, "O241 1s": -0.73, "Ti117 2p": -0.26, "Ti128 2p": 0.01, "Si164 2p": -0.36}}], "agreement_of_the_functionals_on_the_changes": {"margin": 0.1, "all methods": {"on_each_atom's_sign": {"agree": 3, "disagree": 0}, "on_each_pair's_order": {"agree": 3, "disagree": 0}}, "LAK against r²SCAN": {"on_each_atom's_sign": {"agree": 3, "disagree": 0}, "on_each_pair's_order": {"agree": 3, "disagree": 0}, "mean_difference": 0.0133, "mean_absolute_difference_as_percent_of_the_mean_size": 2.4, "mean_absolute_difference_in_changes_between_atoms_as_percent_of_their_mean_size": 1.4}, "PBEsol against r²SCAN": {"on_each_atom's_sign": {"agree": 3, "disagree": 0}, "on_each_pair's_order": {"agree": 3, "disagree": 0}, "mean_difference": 0.0167, "mean_absolute_difference_as_percent_of_the_mean_size": 7.9, "mean_absolute_difference_in_changes_between_atoms_as_percent_of_their_mean_size": 7.9}}, "median minutes for one hole on 32 CPUs, with each functional starting from the last one's orbitals": {"PBEsol": 11.4, "r²SCAN": 6.5, "LAK": 5.9}, "run_times": ["single points of the ground state in VASP, in PBEsol, then r²SCAN, then LAK, 2 runs (266 to 267 atoms): 2,122 to 2,598 s each on 32 vCPUs (AMD EPYC).", "single points with a core hole in VASP, in PBEsol, then r²SCAN, then LAK, 13 runs (266 to 267 atoms): 1,004 to 2,319 s each on 32 vCPUs (AMD EPYC, Intel Xeon)."]}